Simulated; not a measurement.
{"formula": "NiIr", "space_group": "I4_1/amd", "property": "magnetic moments under pressure", "method": {"name": "r²SCAN, from cells of slightly less and more volume with the shape and atoms relaxed, at 0 K", "program": "dft", "known_error": "In our tests of r²SCAN on three strongly magnetic metals, the net moment's fall with pressure was within 12% of the measured one in two of them, but three times too small in YFe₂, and in 29 crystals whose d ln m/d ln V was 1 or more, another meta-GGA found no magnetic order in half, and typically differed by a factor of two in the rest."}, "notes": ["The values leave out spin–orbit coupling."], "caution": "The crystal's structure or ground state is in some doubt; see the notes after the results.", "values": {"log_moment_slope_with_log_volume": null, "hydrostatic_bulk_modulus_GPa": 289}, "structure": {"origin_choice": 2, "cell": {"a": 3.636, "c": 7.491}, "sites": [["Ni", "4a", 0, 0.75, 0.125], ["Ir", "4b", 0, 0.25, 0.375]], "relaxed_in": "r²SCAN", "starting_structure": "a calculated one from the Alexandria database"}, "ground_state": {"method": "r²SCAN", "program": "dft", "energy_above_hull_meV_per_atom": 0, "magnetic_order": "antiferromagnetic", "kind_of_order_is_decided_in_this_method": false}, "notes_on_the_results": {"notes": ["With 0.5% less and more volume (steps of 0.005 in ln V), and the shape and atoms relaxed, in the same magnetic order, the pressure changes by +1.465 and −1.428 GPa, which is a bulk modulus of 289 GPa. Each 1% of volume changes a by 0.37% and c by 0.26%.", "The usual steps of 2%, with a looser tolerance on the forces, were set aside, since a cell's spin density had fallen by over half, or doubled. That may be the crystal's own response, in which case these results hold only for small changes of volume, or it may be numerical, as where a run ends in a higher electronic state.", "The three cells that give the values were all relaxed in the DFT code. The run times, inputs and messages also cover those of the larger steps.", "The remaining notes are on the crystal's structure and ground state.", "The magnetic order is undecided, since the lowest states are too close to rank with confidence. Only some starts reach its moments, and DFT often gives such a metal moments that the real one lacks, so this one's may not be real."]}, "run_times": {"this_property": ["r²SCAN relaxation in a fixed cell, 8 runs (8 atoms, 980 k-points, spin-polarised): from 19 s (1 step) to 34 s (2 steps) on 16 vCPUs (AMD EPYC), summing to 3.6 min.", "r²SCAN relaxation in a fixed cell, 3 runs (8 atoms, 980 k-points, spin-polarised, 2 steps): 3.2 to 4.8 min each on 4 vCPUs (Intel Xeon), summing to 11 min.", "Together these used 1.7 vCPU-hours."]}}